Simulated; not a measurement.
{"film": "amorphous SiO₂ of ordinary density, built by bond switching", "guest": "Ni", "charge": "+1", "method": "Plane-wave PAW DFT in our DFT code, at Γ, in fixed periodic cells with one added atom of the guest. Many starts were proposed by a learned potential, and r²SCAN found every structure here, with a cutoff of 330 eV, coarse grids and a held total spin. Energies are single points at those structures, with a free spin and the program's search for lower electronic states, in r²SCAN, r²SCAN+rVV10 and PBEsol at 570 eV, and in HSE06 and DD-PBE0 at 510 eV. (The cutoffs are smooth, and the program's warnings quote their upper ends, 10% higher.) Another method may prefer another site, spin or path than r²SCAN's. DD-PBE0 is PBE0 with 1/ε∞ of exact exchange, here 0.47. A full shell with a wide gap was tested for a magnetic state only in r²SCAN. There is no spin–orbit coupling, and no thermal or zero-point term. A cell's highest filled and lowest empty Kohn–Sham levels are given where they lie at the guest, shifted for its images, which can put them outside the gap.", "cells": "The film is modelled by 5 periodic cells, with no surface, which were chosen from 12 for a low energy and a wide gap. Each was built from chosen groups, with no dangling bond, by Wooten, Winer and Weaire's bond switching on our own rough springs, at a chosen 2.2 g/cm³, so its chemistry is assumed, and a deposited film has more defects. The learned potential PET-MAD-S 1.6 then relaxed each, with or without a brief anneal, and kept whichever of 50 or more local disturbances lowered it, and r²SCAN+rVV10 relaxed it to zero stress. This record uses 2 of them.", "check_against_measurements": "This film and charge haven't been checked. In the method's main check, which it missed, singly charged ions' barriers in SiO₂ and As₂Se₃ were about a quarter too low. Six looser comparisons were from 56% too low to 31% too high, and four disputed or doubtful measurements were missed by factors of 2 to 9.", "known_errors": "Cells' barriers scatter by a median 21% of their mean. A missed chain leaves a barrier too high, and a missed site too low. Searched twice as hard from another seed, 11 barriers under 2.8 eV moved by a mean of 7% (37% at worst). Higher ones are usually too high: 11 moved by a mean of 12% (39% at worst), mostly downwards. The RPA, at r²SCAN's structures, differed from 113 full shells' barriers by a mean of 4%, and VASP's r²SCAN from 14 barriers by 1%. In cells four times as large, 9 barriers at charge +1 moved by a mean of 1.4%, and 3 other saddles weren't found again. Real films have rarer and deeper traps, and other defects, than a few small cells do.", "film_alone": {"atoms_in_a_cell": {"Si": 36, "O": 72}, "density_g_per_cm3": 2.27, "r²SCAN_permittivity_at_Γ_as_a_median_of_three_cells": {"static": 3.81, "optical": 2.13}, "gap_at_Γ_eV": {"r²SCAN": 6.45, "r²SCAN+rVV10": 6.32, "PBEsol": 5.72, "HSE06": 7.55, "DD-PBE0": 10.63}}, "definitions": "A cell's barrier is the highest top on the lowest chain of hops found that takes the guest from its lowest site to a site at least 10 Å away, and counts from the lowest site. The search, in r²SCAN, pulled the guest from the low sites in many directions, ran elastic bands between some of them, converged the saddles that mattered, and relaxed to both sides of each. The other methods were run only at the first site and r²SCAN's one or two highest tops, so they can miss their own highest. It's that atom's own barrier, with no field and no other defect. The charge is the whole cell's, and the barrier has no correction for its images. The film's strain energy is that of its atoms as they stand, with the guest taken away, over the untouched film. Its lasting change compares the last site with the first, each emptied and relaxed. Two of the film's atoms count as bonded up to 0.33 Å over their covalent radii's sum, unless both are Si, Ge, B or P and they share two or more N, O or C neighbours. A bond is listed as broken or made only if their distance also changes by over 0.5 Å, and a metal's contacts with metals, Si or Ge aren't listed.", "this_charge's_mean_energy_over_the_stablest_at_mid-gap_eV": {"r²SCAN": 0.0, "HSE06": 0.0}, "mean_barrier_eV": {"r²SCAN": 0.85, "r²SCAN+rVV10": 0.85, "PBEsol": 0.82, "HSE06": 0.85, "DD-PBE0": 0.84}, "methods_spread_percent_of_r²SCAN's": 4, "methods_agree_on_the_cells'_order": true, "rates": {"about": "log₁₀ of the rate a second of such a move, from each method's mean barrier, with an assumed prefactor of 10¹³ a second, no field, and the film and the charge unchanged. An error of 0.2 eV is 1.5 powers of ten at 400 °C.", "100 °C": {"r²SCAN": 1.5, "r²SCAN+rVV10": 1.5, "PBEsol": 1.9, "HSE06": 1.5, "DD-PBE0": 1.7, "r²SCAN's_slowest_and_fastest_cells": [-0.2, 3.2]}, "400 °C": {"r²SCAN": 6.6, "r²SCAN+rVV10": 6.6, "PBEsol": 6.9, "HSE06": 6.6, "DD-PBE0": 6.7, "r²SCAN's_slowest_and_fastest_cells": [5.7, 7.6]}}, "by_cell": {"cell 1": {"search": "284 pulls and 22 bands met 73 sites and 24 converged saddles, in 6,136 force calls, of which the last 3,674 gained little or nothing.", "barrier_eV": {"r²SCAN": 0.98, "r²SCAN+rVV10": 0.97, "PBEsol": 0.95, "HSE06": 0.97, "DD-PBE0": 0.98}, "r²SCAN": {"lowest_site": {"film's_bonds_changed": "none", "neighbours_Å": "O 2.02, O 2.06, O 2.08, O 2.12", "guest's_Bader_charge_e": 0.77, "cell's_moment_μB": 1.0, "guest's_Hirshfeld_moment_μB": 0.94, "highest_filled_level": {"over_the_film's_valence_edge_eV": 2.78, "share_on_the_guest": 0.91}, "lowest_empty_level": {"over_the_film's_valence_edge_eV": 4.99, "share_on_the_guest": 0.83}, "film's_strain_energy_eV": 0.58, "atoms_within_3.6_Å_of_the_guest_xyz": "O 0.33 1.82 0.81; O -1.81 -0.39 0.89; O 0.82 -0.03 -1.91; O -0.18 -1.97 -0.77; Si 0.37 -1.57 -2.25; Si -2.70 0.73 0.04; O -2.47 0.65 -1.55; Si 0.15 -3.15 0.31; Si 1.73 2.15 1.63; O -2.26 2.21 0.50; Si -0.90 2.96 0.90; Si -2.25 -1.94 1.28; O -0.85 -2.74 1.50; Si 0.87 1.29 -2.88; O -0.50 2.13 -2.62; O 1.72 -2.95 0.64; O 3.02 1.79 0.75"}, "highest_top": {"distance_from_the_lowest_site_Å": 4.9, "film's_bonds_changed_since_then": "none", "neighbours_Å": "O 2.04, O 2.07, O 2.11, O 2.37", "guest's_Bader_charge_e": 0.75, "cell's_moment_μB": 1.0, "guest's_Hirshfeld_moment_μB": 0.93, "highest_filled_level": {"over_the_film's_valence_edge_eV": 2.66, "share_on_the_guest": 0.93}, "lowest_empty_level": {"over_the_film's_valence_edge_eV": 4.41, "share_on_the_guest": 0.86}, "film's_strain_energy_eV": 0.68, "atoms_within_3.6_Å_of_the_guest_xyz": "O 0.33 0.22 -2.00; O 0.90 0.50 1.79; O 1.51 -1.43 -0.38; O -2.23 0.65 -0.48; O -0.81 2.31 0.94; Si 1.39 -1.06 -1.97; Si -0.34 1.47 2.23; Si -1.82 2.24 -0.33; Si 0.98 -2.69 0.57; O -1.48 0.36 2.55; Si 0.40 1.86 -2.31; O -0.49 -3.05 0.01; O 0.92 -2.10 2.08; O -0.88 2.57 -1.61; Si 1.64 -0.74 2.60; O 1.81 2.42 -1.74"}, "hops": [{"top_eV": 0.66, "neighbours_at_the_top_Å": "O 1.90, O 1.94, O 2.26", "next_site_eV": 0.29, "neighbours_there_Å": "O 2.05, O 2.06, O 2.26", "guest_moves_Å": 2.9, "film's_largest_move_Å": 0.3, "lesser_sites_passed": 2}, {"top_eV": 0.98, "neighbours_at_the_top_Å": "O 2.04, O 2.07, O 2.11, O 2.37", "next_site_eV": 0.63, "neighbours_there_Å": "O 2.01, O 2.06, O 2.29", "guest_moves_Å": 4.6, "film's_largest_move_Å": 0.5, "lesser_sites_passed": 4}, {"top_eV": 0.88, "neighbours_at_the_top_Å": "O 1.99, O 2.08, O 2.15, O 2.35, O 2.36", "next_site_eV": 0.62, "neighbours_there_Å": "O 1.94, O 2.00, O 2.10, O 2.19", "guest_moves_Å": 1.9, "film's_largest_move_Å": 0.4, "lesser_sites_passed": 1}, {"top_eV": 0.94, "neighbours_at_the_top_Å": "O 1.95, O 1.99, O 2.49", "next_site_eV": 0.69, "neighbours_there_Å": "O 2.06, O 2.15, O 2.18, O 2.24", "guest_moves_Å": 1.5, "film's_largest_move_Å": 0.4}, {"top_eV": 0.9, "neighbours_at_the_top_Å": "O 2.05, O 2.21, O 2.48", "next_site_eV": 0.67, "neighbours_there_Å": "O 2.04, O 2.10, O 2.10, O 2.33", "guest_moves_Å": 1.4, "film's_largest_move_Å": 0.2}, {"top_eV": 0.87, "top_is": "a site with next to no barrier beside it", "neighbours_at_the_top_Å": "O 2.02, O 2.03, O 2.10, O 2.22, O 2.47", "next_site_eV": 0.87, "neighbours_there_Å": "O 2.02, O 2.03, O 2.10, O 2.22, O 2.47", "guest_moves_Å": 0.7, "film's_largest_move_Å": 0.3}], "film's_bonds_changed_at_the_end": "none", "lasting_change_in_the_film_eV": 0.0}}, "cell 2": {"search": "428 pulls and 30 bands met 105 sites and 39 converged saddles, in 9,817 force calls, of which the last 3,836 gained little or nothing.", "barrier_eV": {"r²SCAN": 0.72, "r²SCAN+rVV10": 0.72, "PBEsol": 0.7, "HSE06": 0.74, "DD-PBE0": 0.69}, "r²SCAN": {"lowest_site": {"film's_bonds_changed": "none", "neighbours_Å": "O 2.00, O 2.08, O 2.10", "guest's_Bader_charge_e": 0.77, "cell's_moment_μB": 1.0, "guest's_Hirshfeld_moment_μB": 0.97, "highest_filled_level": {"over_the_film's_valence_edge_eV": 2.52, "share_on_the_guest": 0.92}, "lowest_empty_level": {"over_the_film's_valence_edge_eV": 4.16, "share_on_the_guest": 0.84}, "film's_strain_energy_eV": 0.61, "atoms_within_3.6_Å_of_the_guest_xyz": "O 0.34 -1.67 -1.05; O -0.88 1.74 0.72; O 1.97 0.63 -0.40; O 0.33 2.22 -1.57; Si -0.94 2.70 -0.66; Si 1.90 2.07 -1.18; Si -0.95 -2.00 -2.11; Si 1.72 -2.50 -0.56; O -2.27 -1.68 -1.25; O -1.37 0.35 2.86; Si -1.84 1.70 2.09; Si 3.31 -0.13 0.19; O -0.86 -2.94 1.54; O 3.05 -1.61 -0.40"}, "highest_top": {"distance_from_the_lowest_site_Å": 3.2, "film's_bonds_changed_since_then": "none", "neighbours_Å": "O 1.93, O 1.96", "guest's_Bader_charge_e": 0.76, "cell's_moment_μB": 1.0, "guest's_Hirshfeld_moment_μB": 0.96, "highest_filled_level": {"over_the_film's_valence_edge_eV": 2.1, "share_on_the_guest": 0.91}, "lowest_empty_level": {"over_the_film's_valence_edge_eV": 3.56, "share_on_the_guest": 0.89}, "film's_strain_energy_eV": 0.6, "atoms_within_3.6_Å_of_the_guest_xyz": "O -0.22 1.64 0.98; O -0.11 -1.92 0.39; Si -0.39 -2.34 -1.20; Si 1.37 1.77 1.49; O -1.64 -1.44 -1.62; O 0.93 -1.79 -1.95; O -2.43 0.55 1.56; O 1.85 0.43 2.27; O 2.27 1.98 0.17; O 0.75 2.26 -1.88; Si -1.77 2.01 1.48; O -1.43 1.03 -2.54; Si 0.81 -2.83 1.44; Si -2.45 -0.17 -2.23; O 0.87 -1.97 2.79"}, "hops": [{"top_eV": 0.71, "neighbours_at_the_top_Å": "O 2.08, O 2.11, O 2.45", "next_site_eV": 0.56, "neighbours_there_Å": "O 2.09, O 2.24, O 2.25, O 2.34", "guest_moves_Å": 2.8, "film's_largest_move_Å": 0.4, "lesser_sites_passed": 2}, {"top_eV": 0.72, "neighbours_at_the_top_Å": "O 1.93, O 1.96", "next_site_eV": 0.14, "neighbours_there_Å": "O 1.88, O 1.97, O 2.06", "guest_moves_Å": 2.0, "film's_largest_move_Å": 0.4}, {"top_eV": 0.48, "neighbours_at_the_top_Å": "O 1.98, O 2.00, O 2.40", "next_site_eV": 0.26, "neighbours_there_Å": "O 2.07, O 2.11, O 2.15, O 2.19", "guest_moves_Å": 2.8, "film's_largest_move_Å": 0.2, "lesser_sites_passed": 2}, {"top_eV": 0.54, "neighbours_at_the_top_Å": "O 2.04, O 2.08, O 2.43", "next_site_eV": 0.15, "neighbours_there_Å": "O 1.99, O 2.02, O 2.15", "guest_moves_Å": 3.0, "film's_largest_move_Å": 0.3, "lesser_sites_passed": 2}, {"top_eV": 0.33, "neighbours_at_the_top_Å": "O 2.03, O 2.04, O 2.20", "next_site_eV": 0.18, "neighbours_there_Å": "O 1.96, O 2.02, O 2.07", "guest_moves_Å": 2.1, "film's_largest_move_Å": 0.3, "lesser_sites_passed": 2}, {"top_eV": 0.7, "neighbours_at_the_top_Å": "O 1.93, O 1.94", "next_site_eV": 0.23, "neighbours_there_Å": "O 1.91, O 2.01, O 2.11, O 2.21", "guest_moves_Å": 2.6, "film's_largest_move_Å": 0.3}], "film's_bonds_changed_at_the_end": "none", "lasting_change_in_the_film_eV": 0.0}}}, "run_times": ["further relaxations at one charge, in r²SCAN at the searches' cutoff, in our DFT code, 2 runs (109 atoms): 113 to 135 s each on one H100.", "a stretch of the search for hops, in r²SCAN at the searches' cutoff, in our DFT code, 2 runs (109 atoms): 1,806 to 3,017 s each on one H100.", "single points in r²SCAN, with the search for lower states, in our DFT code, 6 runs (108 to 109 atoms): 161 to 782 s each on 8 vCPUs (AMD EPYC 9755).", "single points in r²SCAN, then r²SCAN+rVV10, then PBEsol, with the search for lower states, in our DFT code, 6 runs (109 atoms): 167 to 597 s each on 8 vCPUs (AMD EPYC 9755, Intel Xeon 6975P-C).", "single points in HSE06, then DD-PBE0, with the search for lower states, in our DFT code, 6 runs (109 atoms): 29 to 43 s each on one H100.", "relaxations of the film with the guest taken out, in r²SCAN at the searches' cutoff, in our DFT code, 2 runs (108 atoms): 73 to 130 s each on 4 vCPUs (AMD EPYC, AMD EPYC 9755).", "bands that could complete a lower chain, in r²SCAN at the searches' cutoff, in our DFT code (109 atoms): 72 s on one H100."]}